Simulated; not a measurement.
{"formula": "MnAu3Zn4", "space_group": "I4/mmm", "property": "Bader charges", "method": {"name": "r²SCAN, with Bader's analysis of the density", "program": "our DFT code", "known_error": "In our tests on over 100 crystals, our DFT code's and VASP's mean charges of an element differed by 0.01 e in the median, and by about 0.3 e at most, in perchlorates, where our DFT code's match a calculation with all the electrons."}, "notes": ["Sites are numbered by element in the order of the structure's list, and are given only where an element's atoms differ by 0.05 e or more.", "A Bader charge is not an oxidation state: in a salt it's usually smaller, and in an alloy it also counts how the atoms share the space.", "Our own script averages the atoms' charges, and gives any maximum of the density on a bond between two like atoms of a non-metal or metalloid to those atoms.", "Electrons between the atoms, as in an electride, count as an atom's unless the density has a maximum there.", "The values leave out spin–orbit coupling.", "The remaining notes are on the crystal's structure and ground state.", "r²SCAN can give a metal moments that are too large, or that the real one lacks, and can choose the wrong order."], "values": {"mean_charges_e": {"Mn": 0.7, "Au": -0.79, "Zn": 0.42}, "charges_of_unlike_sites_e": {"Au1": -0.88, "Au2": -0.74}, "mean_basin_volumes_Å3": {"Mn": 12.4, "Au": 20.6, "Zn": 12.2}}, "structure": {"cell": {"a": 4.568, "c": 11.8}, "sites": [["Mn", "2a", 0, 0, 0], ["Au", "2b", 0, 0, 0.5], ["Au", "4e", 0, 0, 0.2374], ["Zn", "8g", 0, 0.5, 0.1241]], "relaxed_in": "r²SCAN", "starting_structure": "a calculated one from the Alexandria database"}, "ground_state": {"method": "r²SCAN", "program": "our DFT code", "energy_above_hull_meV_per_atom": 28, "magnetic_order": "ferromagnetic"}, "run_times": {"this_property": ["Our DFT code, r²SCAN single point with Bader charges (8 atoms, 864 k-points, spin-polarised): 76 s on 4 vCPUs (AMD EPYC)."]}}